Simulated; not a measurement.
{"formula": "BaSi4O9", "space_group": "P-6c2", "property": "point defect", "of": {"defect": "F on O's site", "site": ["O", "6k", 0.4024, 0.2567, 0.25]}, "method": {"name": "r²SCAN supercell at one k-point, searched from several starting structures in PBEsol, corrected for its size, and set against HSE06's band edges, with the energies of the states that are stable or nearly so from a larger supercell of 224 atoms", "program": "VASP 6.6.1, with our DFT code for the band edges and the permittivity, and pydefect 0.10.1 for the correction", "known_error": "Twenty donors' levels were 0.15 eV from measured ones on average, but the seven deeper than 0.1 eV were 0.4 off and the worst 1.4; formation energies were 0.5 eV off for Schottky and Frenkel pairs, nearly all in halides, and a like calculation of neutral oxygen vacancies was 0.8 eV off; those tests had no larger supercell."}, "notes": ["Only the nearest neighbours are listed, so longer bonds may be left out. An element's sites are numbered in the order in which the structure lists them. HSE06 often makes so wide a gap too narrow, by a few tenths of an eV or, in the widest, by over 2 eV, so levels may lie further from one edge or both than is given, and one just inside the true gap may be missed. The edges' error also passes into the formation energies of charged states, and of those with a shallow or localised carrier.", "The remaining notes are on the crystal's structure and ground state.", "The gap in r²SCAN is typically 20 to 30% too narrow, by our tests."], "values": {"host_band_gap_eV": 6.19, "stable_charges": [1, -1], "transition_levels": [{"charges": "+1/-1", "above_valence_band_eV": 3.91, "below_conduction_band_eV": 2.28}], "formation_energy_with_fermi_level_at_valence_band_top_eV": {"+1": -1.35, "0": 3.36, "-1": 6.46}, "formation_energy_with_fermi_level_in_mid_gap_eV": 1.74, "growth_for_these_energies": {"favours_the_defect": "most", "chemical_potentials_from_elements_at_0_K_eV": {"F": -4.9, "O": -4.53}, "in_equilibrium_with": ["the phases into which the crystal would decompose, in its place", "elemental Si", "solid SiO₂ from the Materials Project", "solid BaF₂ from the Materials Project"]}}, "structure": {"cell": {"a": 6.511, "c": 9.376}, "sites": [["Ba", "2a", 0, 0, 0], ["Si", "2c", "1/3", "2/3", 0], ["Si", "6k", 0.4544, 0.0328, 0.25], ["O", "6k", 0.4024, 0.2567, 0.25], ["O", "12l", 0.1102, 0.4395, 0.107]], "relaxed_in": "r²SCAN", "starting_structure": "a calculated one from the Materials Project"}, "ground_state": {"method": "r²SCAN", "program": "our DFT code", "energy_above_hull_meV_per_atom": 9, "magnetic_order": "none"}, "notes_on_the_results": {"notes": ["Charges from +1 to −1 were calculated, in a supercell of 84 atoms whose images lie 11.3 Å apart. There, at one mean-value k-point, away from Γ, VASP relaxed 20 defect structures with PBEsol, and then, with r²SCAN, the best at each charge that the defect held. A relaxation stops, often at its first step in the second functional, once it is predicted to gain under 4 meV more in the first or 8 meV in the second, and that gain is counted. One that runs out of steps may have up to 50 meV left. The size correction (after Kumagai and Oba) uses a static permittivity of 7.6 to 8.3 by axis. Each of two sites of O had its own search through the charges. The numbers here are for the site O1, on which the defect costs least in r²SCAN, to within 0.05 eV, at a charge of −1.", "Aligned by the mean electrostatic potential, HSE06's valence-band top lies 0.87 eV below r²SCAN's, and its conduction-band bottom 0.32 eV above r²SCAN's, whose gap is 5.00 eV with the supercell's settings. Unless it is said below, a deep level stays put while those edges move, so its depth changes by that edge's shift.", "With r²SCAN, VASP also relaxed the states that are stable or nearly so in a larger supercell, of 224 atoms whose images lie 14.7 Å apart, and corrected them likewise. That changed their energies by +0.01 eV at +1, 0.00 eV at 0 and −0.01 eV at −1. The results include those changes, while the structures and any other state's energy are the first cell's. Counting from the valence-band top, the first cell alone gave (+1/−1) at 3.91 eV.", "The level (+1/−1) takes more than one electron at once (negative U), and there the charge 0 lies 0.81 eV higher.", "At a charge of +1, it has 2 Si at 1.74 to 1.85 Å, where O had 2 Si at 1.65 Å. At a charge of −1, it has 1 Si at 1.94 Å and 2 Ba at 2.56 Å, where O had 2 Si at 1.65 Å (of which 1 Si is now 2.87 Å away), and lies 1.5 Å off the site.", "These energies put the crystal 9 meV per atom above its competing phases of other formulas, which is within the functional's error, so it is taken as level with them, which narrows the chemical potentials' range or fixes them.", "The levels on the other site are only for information, and are from r²SCAN's energies in the first supercell, counted from HSE06's valence-band top. On O2 it costs 1.26 eV less in mid-gap, and has (+1/−1) at 4.92 eV.", "F₂ and O₂ are taken as no richer than at 1000 K and 1 bar, and all else is at 0 K. With the Fermi level less than 1.35 eV above the valence-band top its energy is below zero, so it would form until it had pushed the Fermi level back."]}, "run_times": {"this_property": ["Our DFT code, r²SCAN single point (28 atoms, 48 k-points): 16 s on 4 vCPUs (Intel Xeon 6975P-C).", "Our DFT code, HSE06 single point with band energies (28 atoms, 18 k-points, bands at 2 k-points): 70 s on 16 vCPUs (AMD EPYC).", "Our DFT code, r²SCAN single point with band energies (28 atoms, 75 k-points, bands at 4 k-points): 17 s on 4 vCPUs (AMD EPYC).", "Our DFT code, r²SCAN DFPT Γ-point phonons, permittivity and Born charges with their ground state (28 atoms, 48 k-points, further k-points of its own for the field's response): 5 s on one H100 GPU.", "pydefect, finite-size charge corrections, 23 runs: 2 to 3 s each on 4 vCPUs, summing to 48 s.", "Its runs, timed or not, include those on the perfect crystal, and any on an element, but not those behind its hull of competing phases."]}}